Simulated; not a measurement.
{"formula": "LiNi(SO4)2", "space_group": "P1", "property": "magnetic ground state among collinear orders", "method": {"name": "r²SCAN+U (U = 2.4 eV on Ni)", "program": "dft", "known_error": "On oxides and halides with a U in our tests, it told rightly whether a magnet has a net moment or is an antiferromagnet in 158 of 184, missed measured ordered moments by 0.3 μB on average, and gave an order to 10 of 11 that really have none. Its competing phases and elements may have used any of our builds. Put on one zero, their energies agreed within 0.13 meV per atom in nine of ten, but about one magnetic run in fifty ended in another state."}, "notes": ["The moments are spins alone, and a site's is that within a sphere whose radius is about 0.4 of its atom's shortest bond.", "A label such as Ni1 counts that element's sites, in the structure's order.", "In our tests on oxides of divalent Mn or Ni, the gap in r²SCAN with a U was mostly too narrow, by up to 1.8 eV."], "caution": "Some of these results are doubtful; see the notes after them.", "structure": {"cell": {"a": 8.165, "b": 8.151, "c": 8.807, "alpha": 90.16, "beta": 117.11, "gamma": 119.42}, "sites": [["Li", "1a", 0, 0, 0], ["Li", "1a", 0.0834, 0.926, 0.6874], ["Li", "1a", 0.3113, 0.7514, -0.0017], ["Ni", "1a", 0.0642, 0.4129, 0.167], ["Ni", "1a", 0.6603, 0.2151, 0.555], ["Ni", "1a", 0.6877, 0.7228, 0.0951], ["S", "1a", 0.1726, 0.1216, 0.3736], ["S", "1a", 0.1668, 0.3254, 0.8783], ["S", "1a", 0.5701, 0.8103, 0.3734], ["S", "1a", 0.5975, 0.0299, 0.8854], ["S", "1a", 0.8659, 0.6031, 0.8798], ["S", "1a", 0.882, 0.5312, 0.3771], ["O", "1a", 0.0085, 0.6785, 0.5457], ["O", "1a", 0.0183, 0.9364, 0.2223], ["O", "1a", 0.0383, 0.5631, 0.3203], ["O", "1a", 0.0519, 0.5851, 0.0146], ["O", "1a", 0.0886, 0.2535, 0.3347], ["O", "1a", 0.1101, 0.2766, 0.0237], ["O", "1a", 0.1789, 0.0839, 0.5363], ["O", "1a", 0.2385, 0.1968, 0.8677], ["O", "1a", 0.3416, 0.5367, 0.9367], ["O", "1a", 0.3868, 0.9367, 0.8761], ["O", "1a", 0.387, 0.216, 0.3894], ["O", "1a", 0.3926, 0.6, 0.3244], ["O", "1a", 0.4974, 0.9394, 0.3884], ["O", "1a", 0.5733, 0.0595, 0.716], ["O", "1a", 0.6081, 0.8463, 0.2196], ["O", "1a", 0.6868, 0.9029, 0.9324], ["O", "1a", 0.6959, 0.543, 0.2386], ["O", "1a", 0.7156, 0.5715, 0.941], ["O", "1a", 0.747, 0.2206, 0.0313], ["O", "1a", 0.7422, 0.4612, 0.7078], ["O", "1a", 0.767, 0.3285, 0.387], ["O", "1a", 0.7665, 0.8524, 0.5335], ["O", "1a", 0.9731, 0.2825, 0.7122], ["O", "1a", 0.9847, 0.8051, 0.871]], "relaxed_in": "r²SCAN+U (U = 2.4 eV on Ni)", "starting_structure": "a calculated one from the Alexandria database"}, "values": {"magnetic_order": "ferrimagnetic", "kind_of_order_is_decided_in_this_method": false, "net_moment_μB_per_formula_unit": 0.33, "magnetisation_T": 0.027, "site_moments_μB": {"Ni1": 1.29, "Ni2": 1.76, "Ni3": -1.52, "O1": -0.06, "O2": -0.04, "O3": -0.04, "O5": -0.14, "O6": -0.08, "O7": -0.14, "O8": -0.08, "O10": -0.06, "O12": -0.05, "O13": 0.06, "O15": 0.06, "O17": 0.12, "O19": -0.09, "O20": 0.04, "O21": 0.13, "O22": -0.06}, "list_of_orders": [{"order": "spins opposed in all of the Ni1–Ni2 pairs at 4.58 Å, none of the Ni1–Ni3 pairs at 4.70 Å, all at 4.80 Å and all of the Ni1–Ni2 pairs at 5.51 Å", "energy_meV_per_magnetic_atom": -2.7}, {"order": "the ground state's order (spins opposed in none of the Ni1–Ni2 pairs at 4.58 Å, all of the Ni1–Ni3 pairs at 4.70 Å, all at 4.80 Å and none of the Ni1–Ni2 pairs at 5.51 Å)", "energy_meV_per_magnetic_atom": -2.7}, {"order": "spins opposed in none of the Ni1–Ni2 pairs at 4.58 Å, none of the Ni1–Ni3 pairs at 4.70 Å, all at 4.80 Å and all of the Ni1–Ni2 pairs at 5.51 Å", "energy_meV_per_magnetic_atom": -1.0}, {"order": "parallel spins", "energy_meV_per_magnetic_atom": 0}]}, "ground_state": {"method": "r²SCAN+U", "program": "dft", "energy_above_hull_meV_per_atom": 83}, "notes_on_the_results": {"notes": ["By their coarse meshes of k-points, the list's energies can be several meV off.", "The magnetic order is undecided, since the lowest states are too close to rank with confidence. One of them has opposed spins and no net moment, and the values are for another. Spins are parallel out to 4.59 Å, and opposed in all of the Ni1–Ni3 pairs at 4.70 Å and in all at 4.77 Å.", "No state is clearly lower than this one, of those found from 33 collinear starts. The list's distances and energies, per Ni, are from rougher runs with fewer k-points, on the structure relaxed from parallel spins. With the two compared states relaxed and with the full k-points, this state lies 3.5 meV per Ni below parallel spins. The list leaves out further states, from −0.6 up.", "The electrons with a U may settle in several states, and this is the lowest that a search found in this cell. A run that starts from free atoms' orbitals, with high parallel spins, ends instead in a metal. That lies 3 meV per atom above the lowest state that a search of the orbitals finds, with both on a starting guess that a learned potential had relaxed and DFT hadn't."]}}